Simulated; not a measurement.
{"material": "Ni(111) on ZrO₂(210) (polar orthorhombic hafnia structure)", "family": "metal films on oxides and halides", "design": {"metal": "Ni(111)", "substrate": "o-ZrO2(210)"}, "interface": "Ni(111) on ZrO₂(210) (polar orthorhombic hafnia structure)", "metal_structure": "fcc", "model": "A clean film on a clean face, at 0 K. It is strained to a common cell with at least six of its atoms to a layer, and never to a smaller one or a multiple of that, even where the two lattices match, so it usually meets the face at many different sites. The work of adhesion is the work to part them, or twice the metal's surface energy if that is less. The contact angle follows from it by the Young–Dupré equation.", "method": "r²SCAN+rVV10 with PAW at 450 eV, in the DFT code. The learned potential PET-MAD searched for the face's reconstruction and the film's placing, and DFT relaxed the lowest that it found, with the ceramic's lower half held and the film's outer layers rigid. There is no dipole correction. Each material's crystal and surface energy, and an insulator's band edges, were calculated once beforehand, and aren't among this design's timed runs.", "check_against_measurements": {"summary": "The work of adhesion was compared with published wetting, mostly read at second hand (Harding 1970, Ogino 1973, Li 1992, Gladkikh 2015, and others). Nearly all is of liquid drops, whose works were divided by 0.78, the median ratio of the liquids' measured tensions to the calculated surface energies. On 46 pairs, changes were 0.73 J/m² off, against 0.84 for predicting none, but changes of substrate alone were no better than predicting none, and Fe, Co and Ni on silica came out about 1 J/m² too low. So the least change is supported only for a change of metal. A single contact angle, fitted to all pairs, does better, at 0.60. Pairs that reacted in the laboratory were left out, though some are allowed here, such as Ti on MgO. The angle was not scored, and the height and the barrier are unchecked. Three pairs that were found later, on Y₂O₃ and BaTiO₃, were missed by 0.4 to 0.6 J/m², and leave those figures nearly as they are. Only 16 of the listed crystals were compared, so the rest are unchecked, as are films of Sb, Bi and compounds.", "properties": {"work of adhesion": {"bar": "missed, with an error in a change of 0.73 J/m² where at most 0.45 was allowed, and 73% of signs right where 80% were needed", "least_change_taken_as_resolved": "0.8 J/m²"}}, "failed": {"a work of adhesion's change between two substrates": "an error in a change of 0.68 J/m², against a bar of 0.45 and 0.60 for predicting no change"}}, "warnings": ["The pair was screened for reactions by a potential with no spin, which can miss this metal's."], "work_of_adhesion_J_per_m2": 1.41, "work_to_part_J_per_m2": 1.41, "work_to_part_before_sides_relax_J_per_m2": 1.91, "work_to_part_by_PET_MAD_J_per_m2": 1.11, "given_back_as_sides_relax_J_per_m2": {"film": 0.12, "ceramic": 0.38}, "contact_angle_degrees": 115, "metal_surface_energy_J_per_m2": 2.47, "ceramic_surface_energy_mean_of_both_faces_J_per_m2": 1.75, "first_layer_above_highest_ceramic_atom_angstrom": 1.64, "first_layer_to_nearest_ceramic_atom": {"Ni–O": {"least_angstrom": 1.97, "mean_angstrom": 2.55, "film_atoms": 22, "film_atoms_near_the_least": 9, "near_means_within_angstrom": 0.35}, "Ni–Zr": {"least_angstrom": 2.5, "mean_angstrom": 3.09, "film_atoms": 22, "film_atoms_near_the_least": 6, "near_means_within_angstrom": 0.35}}, "in_the_top_angstrom_of_a_cell_of_the_bare_face": "4 O and 2 Zr", "area_angstrom2": 116.1, "film_principal_strains": [0.0481, -0.0326], "angle_as_laid_between_film_shortest_in_plane_bond_and_face_shortest_repeat_degrees": 0.0, "k_mesh": [5, 1, 1], "electron_barrier_with_HSE06_edges_eV": 2.1, "ceramic_HSE06_gap_on_its_mesh_eV": 5.52, "barrier_range_over_the_middle_atoms_eV": 0.64, "barrier_definition": "The bulk's HSE06 conduction edge, lined up on the electrostatic potential at the slab's middle atoms, less the slab's r²SCAN+rVV10 Fermi level. The range is the span of those atoms' line-ups. That span is between single sites of a thin, relaxed slab, and isn't the mean's error. In 173 test designs the innermost atoms alone moved the mean by at most about 0.25 eV.", "bulk_HSE06_and_r2SCAN_edges_seconds_on_16_CPUs": 137, "crystals": ["ZrO₂ is indexed in Pca21, with a = 5.271 Å, b = 5.061 Å, c = 5.084 Å, as DFT relaxed it. It started from the Materials Project's entry mp-556605, which PET-MAD relaxed first."], "structure_relaxed_by_PET_MAD": {"cell_angstrom": [[0.0, 5.084, 0.0], [-22.826, 0.0, 0.0], [0.0, 0.0, 27.539]], "elements": ["O", "O", "Zr", "Zr", "Zr", "Zr", "O", "O", "O", "O", "O", "O", "O", "O", "O", "O", "O", "O", "Zr", "Zr", "Zr", "Zr", "O", "O", "O", "O", "Zr", "Zr", "Zr", "Zr", "O", "O", "O", "O", "O", "O", "O", "O", "O", "O", "O", "O", "Zr", "Zr", "Zr", "Zr", "O", "O", "O", "O", "Zr", "Zr", "Zr", "Zr", "O", "O", "O", "O", "O", "O", "O", "O", "O", "O", "O", "O", "Zr", "Zr", "Zr", "Zr", "O", "O", "O", "O", "Zr", "Zr", "Zr", "Zr", "O", "O", "O", "O", "O", "O", "O", "O", "O", "O", "O", "O", "Zr", "Zr", "Zr", "Zr", "O", "O", "Ni", "Ni", "Ni", "Ni", "Ni", "Ni", "Ni", "Ni", "Ni", "Ni", "Ni", "Ni", "Ni", "Ni", "Ni", "Ni", "Ni", "Ni", "Ni", "Ni", "Ni", "Ni", "Ni", "Ni", "Ni", "Ni", "Ni", "Ni", "Ni", "Ni", "Ni", "Ni", "Ni", "Ni", "Ni", "Ni", "Ni", "Ni", "Ni", "Ni", "Ni", "Ni", "Ni", "Ni", "Ni", "Ni", "Ni", "Ni", "Ni", "Ni", "Ni", "Ni", "Ni", "Ni", "Ni", "Ni", "Ni", "Ni", "Ni", "Ni", "Ni", "Ni", "Ni", "Ni", "Ni", "Ni", "Ni", "Ni", "Ni", "Ni", "Ni", "Ni", "Ni", "Ni", "Ni", "Ni", "Ni", "Ni", "Ni", "Ni", "Ni", "Ni", "Ni", "Ni", "Ni", "Ni", "Ni", "Ni"], "positions_angstrom": [[-1.14, 0.905, 5.537], [-12.553, 0.905, 5.537], [-11.19, 2.089, 6.309], [-22.603, 2.089, 6.309], [-5.427, 0.148, 6.143], [-16.84, 0.148, 6.143], [-6.975, 1.186, 5.5], [-18.388, 1.186, 5.5], [-3.834, 1.357, 6.306], [-15.247, 1.357, 6.306], [-3.708, 3.948, 6.546], [-15.121, 3.948, 6.546], [-9.582, 0.937, 6.485], [-20.995, 0.937, 6.485], [-9.53, 3.463, 6.622], [-20.943, 3.463, 6.622], [-6.193, 3.498, 6.89], [-17.606, 3.498, 6.89], [-7.883, 2.297, 6.917], [-19.296, 2.297, 6.917], [-2.206, 0.11, 7.046], [-13.618, 0.11, 7.046], [-0.918, 3.475, 7.254], [-12.331, 3.475, 7.254], [-5.745, 0.954, 7.963], [-17.158, 0.954, 7.963], [-4.341, 2.63, 7.973], [-15.754, 2.63, 7.973], [-9.827, 4.919, 8.22], [-21.24, 4.919, 8.22], [-0.275, 0.998, 8.043], [-11.688, 0.998, 8.043], [-8.247, 1.211, 8.626], [-19.659, 1.211, 8.626], [-8.144, 3.771, 8.846], [-19.556, 3.771, 8.846], [-2.832, 1.285, 8.72], [-14.245, 1.285, 8.72], [-2.765, 3.809, 9.026], [-14.178, 3.809, 9.026], [-10.61, 3.28, 9.332], [-22.022, 3.28, 9.332], [-1.084, 2.549, 9.271], [-12.496, 2.549, 9.271], [-6.64, 0.007, 9.559], [-18.053, 0.007, 9.559], [-5.507, 3.253, 9.575], [-16.92, 3.253, 9.575], [-10.09, 0.755, 10.31], [-21.502, 0.746, 10.292], [-8.904, 2.503, 10.353], [-20.328, 2.494, 10.358], [-3.003, 0.027, 10.606], [-14.423, 0.035, 10.618], [-4.893, 0.748, 10.575], [-16.302, 0.773, 10.602], [-1.353, 1.27, 10.889], [-12.779, 1.281, 10.888], [-1.254, 3.808, 11.142], [-12.662, 3.828, 11.219], [-7.376, 1.222, 11.078], [-18.78, 1.23, 11.082], [-7.28, 3.757, 11.29], [-18.675, 3.773, 11.307], [-3.77, 3.489, 11.885], [-15.212, 3.522, 11.908], [-5.632, 2.451, 11.631], [-17.053, 2.475, 11.66], [-11.126, 0.04, 11.916], [-22.548, -0.004, 11.895], [-9.795, 3.461, 11.981], [-21.184, 3.451, 11.987], [-3.11, 0.832, 12.673], [-14.508, 0.866, 12.708], [-1.905, 2.577, 12.759], [-13.343, 2.604, 12.806], [-7.551, 4.919, 12.953], [-18.995, 4.949, 12.958], [-9.307, 0.898, 13.0], [-20.747, 0.915, 12.946], [-5.904, 0.973, 13.19], [-17.346, 1.026, 13.227], [-5.922, 3.524, 13.405], [-17.38, 3.579, 13.487], [-0.396, 1.318, 13.284], [-11.769, 1.444, 13.246], [-0.375, 3.806, 13.594], [-11.698, 3.96, 13.774], [-8.421, 3.748, 14.504], [-19.964, 3.813, 14.513], [-10.111, 2.575, 13.853], [-21.613, 2.542, 13.862], [-4.351, 4.731, 13.736], [-15.79, 4.789, 13.785], [-3.013, 3.156, 14.483], [-14.472, 3.187, 14.443], [-17.618, 3.722, 16.012], [-17.664, 6.284, 16.043], [-19.779, 5.139, 15.966], [-21.859, 4.064, 16.24], [-19.734, 7.686, 16.014], [-21.843, 6.552, 16.224], [-23.891, 5.433, 16.116], [-25.968, 4.262, 16.063], [-23.852, 7.946, 16.125], [-26.004, 6.824, 15.925], [-28.087, 5.633, 16.133], [-30.136, 4.445, 16.007], [-28.108, 8.16, 16.134], [-30.13, 6.938, 16.135], [-32.264, 5.861, 16.155], [-34.317, 4.602, 15.755], [-32.18, 8.388, 16.181], [-34.292, 7.178, 16.157], [-36.334, 6.033, 16.13], [-15.618, 4.976, 16.247], [-36.378, 8.614, 16.074], [-15.564, 7.418, 15.987], [-16.226, 3.617, 18.072], [-16.241, 6.24, 18.082], [-18.275, 5.005, 18.008], [-20.352, 3.854, 18.083], [-18.294, 7.566, 18.038], [-20.314, 6.38, 18.013], [-22.463, 5.278, 18.146], [-24.529, 4.121, 18.077], [-22.456, 7.812, 18.121], [-24.538, 6.666, 18.045], [-26.576, 5.502, 17.99], [-28.685, 4.343, 18.06], [-26.606, 8.031, 18.058], [-28.677, 6.877, 18.105], [-30.752, 5.689, 18.066], [-32.856, 4.555, 18.074], [-30.731, 8.245, 18.101], [-32.831, 7.114, 18.093], [-34.874, 5.884, 18.033], [-36.965, 4.778, 18.109], [-34.914, 8.501, 18.018], [-36.961, 7.312, 18.072], [-14.775, 3.507, 20.038], [-14.775, 6.049, 20.038], [-16.85, 4.894, 20.038], [-18.925, 3.738, 20.038], [-16.85, 7.436, 20.038], [-18.925, 6.28, 20.038], [-21.0, 5.125, 20.038], [-23.076, 3.969, 20.038], [-21.0, 7.667, 20.038], [-23.076, 6.511, 20.038], [-25.15, 5.356, 20.038], [-27.226, 4.2, 20.038], [-25.15, 7.898, 20.038], [-27.226, 6.742, 20.038], [-29.301, 5.587, 20.038], [-31.376, 4.431, 20.038], [-29.301, 8.129, 20.038], [-31.376, 6.974, 20.038], [-33.451, 5.818, 20.038], [-35.526, 4.662, 20.038], [-33.451, 8.36, 20.038], [-35.526, 7.205, 20.038], [-17.542, 3.661, 22.039], [-17.542, 6.203, 22.039], [-19.617, 5.048, 22.039], [-21.692, 3.892, 22.039], [-19.617, 7.59, 22.039], [-21.692, 6.434, 22.039], [-23.767, 5.279, 22.039], [-25.842, 4.123, 22.039], [-23.767, 7.821, 22.039], [-25.842, 6.665, 22.039], [-27.917, 5.51, 22.039], [-29.992, 4.354, 22.039], [-27.917, 8.052, 22.039], [-29.992, 6.896, 22.039], [-32.067, 5.741, 22.039], [-34.142, 4.585, 22.039], [-32.067, 8.283, 22.039], [-34.142, 7.128, 22.039], [-36.218, 5.972, 22.039], [-15.467, 4.816, 22.039], [-36.218, 8.514, 22.039], [-15.467, 7.359, 22.039]]}, "structure_relaxed_by_DFT": {"cell_angstrom": [[0.0, 5.084, 0.0], [-22.826, 0.0, 0.0], [0.0, 0.0, 27.539]], "elements": ["O", "O", "Zr", "Zr", "Zr", "Zr", "O", "O", "O", "O", "O", "O", "O", "O", "O", "O", "O", "O", "Zr", "Zr", "Zr", "Zr", "O", "O", "O", "O", "Zr", "Zr", "Zr", "Zr", "O", "O", "O", "O", "O", "O", "O", "O", "O", "O", "O", "O", "Zr", "Zr", "Zr", "Zr", "O", "O", "O", "O", "Zr", "Zr", "Zr", "Zr", "O", "O", "O", "O", "O", "O", "O", "O", "O", "O", "O", "O", "Zr", "Zr", "Zr", "Zr", "O", "O", "O", "O", "Zr", "Zr", "Zr", "Zr", "O", "O", "O", "O", "O", "O", "O", "O", "O", "O", "O", "O", "Zr", "Zr", "Zr", "Zr", "O", "O", "Ni", "Ni", "Ni", "Ni", "Ni", "Ni", "Ni", "Ni", "Ni", "Ni", "Ni", "Ni", "Ni", "Ni", "Ni", "Ni", "Ni", "Ni", "Ni", "Ni", "Ni", "Ni", "Ni", "Ni", "Ni", "Ni", "Ni", "Ni", "Ni", "Ni", "Ni", "Ni", "Ni", "Ni", "Ni", "Ni", "Ni", "Ni", "Ni", "Ni", "Ni", "Ni", "Ni", "Ni", "Ni", "Ni", "Ni", "Ni", "Ni", "Ni", "Ni", "Ni", "Ni", "Ni", "Ni", "Ni", "Ni", "Ni", "Ni", "Ni", "Ni", "Ni", "Ni", "Ni", "Ni", "Ni", "Ni", "Ni", "Ni", "Ni", "Ni", "Ni", "Ni", "Ni", "Ni", "Ni", "Ni", "Ni", "Ni", "Ni", "Ni", "Ni", "Ni", "Ni", "Ni", "Ni", "Ni", "Ni"], "positions_angstrom": [[-1.14, 0.905, 5.537], [-12.553, 0.905, 5.537], [-11.19, 2.089, 6.309], [-22.603, 2.089, 6.309], [-5.427, 0.148, 6.143], [-16.84, 0.148, 6.143], [-6.975, 1.186, 5.5], [-18.388, 1.186, 5.5], [-3.834, 1.357, 6.306], [-15.247, 1.357, 6.306], [-3.708, 3.948, 6.546], [-15.121, 3.948, 6.546], [-9.582, 0.937, 6.485], [-20.995, 0.937, 6.485], [-9.53, 3.463, 6.622], [-20.943, 3.463, 6.622], [-6.193, 3.498, 6.89], [-17.606, 3.498, 6.89], [-7.883, 2.297, 6.917], [-19.296, 2.297, 6.917], [-2.206, 0.11, 7.046], [-13.618, 0.11, 7.046], [-0.918, 3.475, 7.254], [-12.331, 3.475, 7.254], [-5.745, 0.954, 7.963], [-17.158, 0.954, 7.963], [-4.341, 2.63, 7.973], [-15.754, 2.63, 7.973], [-9.827, 4.919, 8.22], [-21.24, 4.919, 8.22], [-0.275, 0.998, 8.043], [-11.688, 0.998, 8.043], [-8.247, 1.211, 8.626], [-19.659, 1.211, 8.626], [-8.144, 3.771, 8.846], [-19.556, 3.771, 8.846], [-2.832, 1.285, 8.72], [-14.245, 1.285, 8.72], [-2.765, 3.809, 9.026], [-14.178, 3.809, 9.026], [-10.61, 3.28, 9.332], [-22.022, 3.28, 9.332], [-1.084, 2.549, 9.271], [-12.496, 2.549, 9.271], [-6.64, 0.007, 9.559], [-18.053, 0.007, 9.559], [-5.507, 3.253, 9.575], [-16.92, 3.253, 9.575], [-10.096, 0.757, 10.288], [-21.51, 0.748, 10.272], [-8.904, 2.497, 10.353], [-20.327, 2.487, 10.362], [-3.001, 0.03, 10.608], [-14.426, 0.035, 10.621], [-4.893, 0.747, 10.554], [-16.306, 0.773, 10.588], [-1.353, 1.275, 10.882], [-12.781, 1.282, 10.881], [-1.247, 3.814, 11.126], [-12.658, 3.829, 11.183], [-7.378, 1.223, 11.066], [-18.782, 1.231, 11.072], [-7.266, 3.76, 11.28], [-18.66, 3.774, 11.303], [-3.765, 3.484, 11.856], [-15.213, 3.507, 11.875], [-5.628, 2.445, 11.633], [-17.051, 2.465, 11.673], [-11.134, 0.038, 11.908], [-22.547, -0.003, 11.894], [-9.763, 3.484, 11.967], [-21.163, 3.468, 11.974], [-3.12, 0.837, 12.655], [-14.517, 0.859, 12.689], [-1.91, 2.582, 12.741], [-13.339, 2.607, 12.779], [-7.569, 4.9, 12.943], [-19.003, 4.933, 12.952], [-9.306, 0.919, 12.975], [-20.742, 0.932, 12.913], [-5.903, 0.955, 13.153], [-17.344, 1.015, 13.217], [-5.911, 3.511, 13.408], [-17.38, 3.574, 13.508], [-0.4, 1.316, 13.273], [-11.77, 1.434, 13.234], [-0.365, 3.804, 13.569], [-11.707, 3.946, 13.696], [-8.436, 3.749, 14.458], [-19.971, 3.808, 14.459], [-10.134, 2.585, 13.832], [-21.61, 2.532, 13.847], [-4.357, 4.733, 13.725], [-15.776, 4.776, 13.783], [-2.976, 3.186, 14.439], [-14.452, 3.194, 14.393], [-17.593, 3.724, 15.997], [-17.629, 6.289, 16.056], [-19.753, 5.145, 15.997], [-21.843, 4.062, 16.25], [-19.719, 7.693, 16.038], [-21.806, 6.568, 16.257], [-23.852, 5.43, 16.105], [-25.952, 4.266, 16.087], [-23.845, 7.944, 16.125], [-25.993, 6.809, 15.954], [-28.047, 5.618, 16.17], [-30.115, 4.442, 16.041], [-28.099, 8.163, 16.149], [-30.106, 6.932, 16.14], [-32.24, 5.876, 16.175], [-34.282, 4.614, 15.825], [-32.164, 8.382, 16.185], [-34.265, 7.194, 16.199], [-36.296, 6.026, 16.162], [-15.585, 4.996, 16.261], [-36.355, 8.615, 16.096], [-15.538, 7.434, 16.014], [-16.218, 3.628, 18.086], [-16.237, 6.245, 18.109], [-18.277, 5.015, 18.038], [-20.343, 3.859, 18.121], [-18.289, 7.574, 18.062], [-20.321, 6.388, 18.06], [-22.451, 5.283, 18.171], [-24.528, 4.125, 18.106], [-22.46, 7.837, 18.134], [-24.528, 6.658, 18.069], [-26.579, 5.506, 18.042], [-28.679, 4.336, 18.089], [-26.593, 8.03, 18.094], [-28.672, 6.884, 18.135], [-30.743, 5.7, 18.09], [-32.831, 4.558, 18.111], [-30.725, 8.248, 18.129], [-32.823, 7.112, 18.117], [-34.883, 5.9, 18.079], [-36.956, 4.783, 18.138], [-34.904, 8.509, 18.063], [-36.955, 7.323, 18.11], [-14.789, 3.521, 20.088], [-14.789, 6.063, 20.088], [-16.864, 4.908, 20.088], [-18.939, 3.752, 20.088], [-16.864, 7.45, 20.088], [-18.939, 6.294, 20.088], [-21.014, 5.139, 20.088], [-23.089, 3.983, 20.088], [-21.014, 7.681, 20.088], [-23.089, 6.525, 20.088], [-25.164, 5.37, 20.088], [-27.239, 4.214, 20.088], [-25.164, 7.912, 20.088], [-27.239, 6.756, 20.088], [-29.314, 5.601, 20.088], [-31.389, 4.445, 20.088], [-29.314, 8.143, 20.088], [-31.389, 6.988, 20.088], [-33.464, 5.832, 20.088], [-35.54, 4.676, 20.088], [-33.464, 8.374, 20.088], [-35.54, 7.219, 20.088], [-17.556, 3.675, 22.089], [-17.556, 6.217, 22.089], [-19.631, 5.062, 22.089], [-21.706, 3.906, 22.089], [-19.631, 7.604, 22.089], [-21.706, 6.448, 22.089], [-23.781, 5.293, 22.089], [-25.856, 4.137, 22.089], [-23.781, 7.835, 22.089], [-25.856, 6.679, 22.089], [-27.931, 5.524, 22.089], [-30.006, 4.368, 22.089], [-27.931, 8.066, 22.089], [-30.006, 6.91, 22.089], [-32.081, 5.755, 22.089], [-34.156, 4.599, 22.089], [-32.081, 8.297, 22.089], [-34.156, 7.142, 22.089], [-36.231, 5.986, 22.089], [-15.48, 4.83, 22.089], [-36.231, 8.528, 22.089], [-15.48, 7.373, 22.089]]}, "run_times": ["search of a film's placings with PET-MAD (184 atoms): 213 s on 16 vCPUs (AMD EPYC).", "r²SCAN+rVV10 relaxation of a slab (184 atoms): 1,053 s on 60 vCPUs (Intel Xeon).", "r²SCAN+rVV10 relaxation of a slab, 4 runs (88 to 96 atoms): 69 to 1,215 s each on 16 vCPUs (AMD EPYC).", "r²SCAN+rVV10 levels of a slab (184 atoms): 177 s on 60 vCPUs (AMD EPYC)."]}